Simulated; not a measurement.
{"property": "core-level binding energies and their shifts (XPS)", "surface": "Ir(111), with a quarter layer of O in fcc hollows (2×2)", "species": "ZnMe2 (dimethylzinc), after a reaction on the surface. It is split into CH3Zn (bonded to the surface's Ir) and CH3 (bonded to the surface's Ir). Within the adsorbate 1 Zn–C bond opened.", "structure_from": "r²SCAN+rVV10 in our DFT code relaxed it, after a search with a learned potential. That search was for the whole adsorbate and met this product on the way, so other products may lie lower, and the barrier to it wasn't calculated. In that functional it lies at -2.43 eV from the clean slab and the free adsorbate.", "slab": "The slab was cut from the bulk crystal, with 4 atomic layers. The lowest 2 are held at the bulk's places. Here its cell has 64 Ir, 4 O, Zn, 2 C and 6 H in all, on 1.02 nm², which makes 0.98 of the added species per nm².", "definition": "A binding energy is the energy that takes one electron out of that atom's core shell, with the other electrons relaxed and the nuclei held, as in the main line of an X-ray photoelectron spectrum (XPS). It counts from the Fermi level. For a shift from a gas, the clean face's work function is added. A shift is this line less the other, so that a positive one is a higher binding energy. Its initial-state part is the change in the depth of the shell's Kohn–Sham level without a hole, and its final-state part is the rest, which is negative where the hole is better screened. Satellites, multiplets and vibrations are left out.", "method": "Plane-wave PAW DFT in VASP 6.6.1, in r²SCAN, RPBE and PBEsol, all on that one structure, with a cutoff of 450 eV, real-space projectors, Gaussian smearing of 0.15 eV, a shifted 3×3 mesh, and the Coulomb kernel cut off across the vacuum. The PAW files are Ir, O, Zn, C and H. Each energy is the difference of two self-consistent total energies, with and without the hole (ΔSCF). The hole is spherical and has no spin, and the rest of the core is frozen. The runs have no spin. The electron goes to the Fermi level. Our own classical correction, for a charge and its mirror image with the calculated dipole, takes out the repulsion of the hole's periodic images. Charges are Bader's, from critic2, and count the hole's own. They're only a rough guide to a shift, since a hole makes its atom's basin swell, and the border between two atoms of one element moves easily. So a species' gain of Bader electrons overstates what the hole draws from the slab, most of all where its atom is bonded to the surface. A bond here is a distance within about 0.4 Å of the sum of two covalent radii.", "scale": "The calculation gives only differences, so each functional is made to match one measured line of each element, which no shift depends on: Zn 2p3/2 at 1021.8 eV from the Fermi level in zinc (as given by the X-Ray Data Booklet); C 1s at 290.84 eV in CH4 gas (as given by Wang and Chong, 2025); Ir 4f7/2 at 60.8 eV from the Fermi level in iridium (as given by the X-Ray Data Booklet).", "known_errors": "Our lab check was on faces of metals, clean and with atoms or small molecules. r²SCAN missed 19 measured shifts of the substrate's own top atoms by 0.07 eV on average, or 20% of their mean size (RPBE by 0.06 eV and PBEsol by 0.06 eV), and by 0.1 at most, and had the right sign in 15 of the 15 of 0.2 eV or more. It missed 34 binding energies by 0.20 eV on average, or 0.05% (RPBE by 0.26 eV and PBEsol by 0.27 eV), and by 0.7 at most. In a change of those from one species or surface to another it missed by 0.29 eV, or 23% of the changes' mean size. That met our own marks. It had no case like this one, with such a species on this sort of substrate, so these values' errors may be larger. The scale of Zn is set in a metallic crystal, and carries over to other materials less well. On such scales r²SCAN's binding energies of gases were off from measurements by -0.1 to +0.1 eV for Sn, -1.2 to -0.3 eV for Ti, -1.1 to -0.3 eV for Cr, +0.3 to +0.4 eV for Fe and +0.2 to +0.9 eV for Co (at most 0.3%), and no other element was tested. A distance between such a line and another element's has that error too, and shifts between like compounds should be surer. On the molecules by which we chose the PAW files, r²SCAN's shifts differed on average from those of all-electron PySCF, whose whole core relaxes, by 0.14 eV for Zn (6%; 3 molecules; 0.29 eV in the final-state part alone) and 0.05 eV for C (1%; 10 molecules; 0.03 eV in the final-state part alone). No all-electron calculation has tested the frozen core of Ir. In tests on Al, Cu or Ru, a line moved by 0.02 eV on average and 0.07 at most with the holes twice as far apart, at the same coverage (6 holes, in PBEsol); by 0.01 eV on average and 0.02 at most with a finer k-mesh (6 holes, in PBEsol); by 0.04 eV on average and 0.14 at most with a cutoff of 600 eV and exact projectors (6 holes, in r²SCAN). At the top of a tall species the holes' distance moved one by 0.11 eV. No thicker slab of a metal was tested. No shift of a surface species from a free molecule was checked against measurements, and such a one also has the error of the face's vacuum level. The lines are for this coverage, and include the field of the species in the other cells. In three PBEsol tests outside metals, a quarter of the coverage moved a line by 0.14 to 0.37 eV, or 14 to 27% of the species' change to the vacuum level. A line also depends on its structure: bonds 0.02 Å shorter moved one molecule's Hf 4f by 0.22 eV.", "substrate": {"about": "Its own lines are of a hole in a supercell of 64 atoms of the bulk crystal, at the slab's calculated lattice. The scales' crystals have lattices of their own, so even a pure metal's line can differ a little from the one that sets its scale.", "binding_energy_eV": {"Ir 4f7/2": {"r²SCAN": 60.81, "RPBE": 60.81, "PBEsol": 60.81}}, "clean_face's_work_function_eV": {"r²SCAN": 5.71, "RPBE": 5.47, "PBEsol": 5.73}, "work_function_with_the_species_in_r²SCAN_eV": 5.49}, "lines": [{"line": "Zn 2p3/2", "atom": "Zn1", "which_is": "Zn in CH3Zn, bonded to C, and to 3 Ir of the surface", "atoms_like_it_with_itself": 1, "bond_lengths_ang": {"C": [1.93], "surface Ir": [2.59, 2.65, 2.65]}, "height_over_the_clean_face's_outermost_heavy_atom_ang": 1.0, "binding_energy_eV": {"r²SCAN": 1020.88, "RPBE": 1020.94, "PBEsol": 1020.91}, "shifts": [{"from": "free ZnMe2's Zn bonded to 2 C", "eV": {"r²SCAN": -2.09, "RPBE": -2.16, "PBEsol": -2.01}, "initial-state_part_in_r²SCAN_eV": 0.89, "final-state_part_in_r²SCAN_eV": -2.98}], "in_r²SCAN": {"bader_charge_without_and_with_the_hole_e": [0.7, 1.11], "species'_gain_of_bader_electrons_with_the_hole": 0.64, "correction_for_the_hole's_images_already_included_eV": -0.02}}, {"line": "C 1s", "atom": "C2", "which_is": "C in CH3, bonded to 3 H, and to Ir of the surface", "atoms_like_it_with_itself": 1, "bond_lengths_ang": {"H": [1.09, 1.09, 1.09], "surface Ir": [2.11]}, "height_over_the_clean_face's_outermost_heavy_atom_ang": 1.0, "binding_energy_eV": {"r²SCAN": 282.43, "RPBE": 282.58, "PBEsol": 282.6}, "shifts": [{"from": "free ZnMe2's C bonded to 3 H and Zn", "eV": {"r²SCAN": -1.41, "RPBE": -1.5, "PBEsol": -1.35}, "initial-state_part_in_r²SCAN_eV": 1.46, "final-state_part_in_r²SCAN_eV": -2.87}], "in_r²SCAN": {"bader_charge_without_and_with_the_hole_e": [-0.18, -1.1], "species'_gain_of_bader_electrons_with_the_hole": 0.72, "correction_for_the_hole's_images_already_included_eV": -0.02}}, {"line": "C 1s", "atom": "C3", "which_is": "C in CH3Zn, bonded to 3 H and Zn", "atoms_like_it_with_itself": 1, "bond_lengths_ang": {"H": [1.09, 1.09, 1.09], "Zn": [1.93]}, "height_over_the_clean_face's_outermost_heavy_atom_ang": 2.9, "binding_energy_eV": {"r²SCAN": 282.63, "RPBE": 282.81, "PBEsol": 282.79}, "shifts": [{"from": "free ZnMe2's C bonded to 3 H and Zn", "eV": {"r²SCAN": -1.22, "RPBE": -1.27, "PBEsol": -1.17}, "initial-state_part_in_r²SCAN_eV": 0.79, "final-state_part_in_r²SCAN_eV": -2.01}], "in_r²SCAN": {"bader_charge_without_and_with_the_hole_e": [-0.31, -1.19], "species'_gain_of_bader_electrons_with_the_hole": 0.56, "correction_for_the_hole's_images_already_included_eV": -0.26}}, {"line": "Ir 4f7/2", "atom": "Ir4", "which_is": "surface Ir bonded to O and 9 Ir, and to Zn of the species", "atoms_like_it_with_itself": 3, "bond_lengths_ang": {"O": [2.05], "Ir": "2.65 to 2.81", "species Zn": [2.65]}, "height_over_the_clean_face's_outermost_heavy_atom_ang": -1.2, "binding_energy_eV": {"r²SCAN": 60.64, "RPBE": 60.65, "PBEsol": 60.65}, "shifts": [{"from": "the substrate's own line", "eV": {"r²SCAN": -0.17, "RPBE": -0.16, "PBEsol": -0.15}, "initial-state_part_in_r²SCAN_eV": -0.22, "final-state_part_in_r²SCAN_eV": 0.05}], "in_r²SCAN": {"bader_charge_without_and_with_the_hole_e": [0.12, -0.03], "correction_for_the_hole's_images_already_included_eV": 0.0}}, {"line": "Ir 4f7/2", "atom": "Ir5", "which_is": "surface Ir bonded to 9 Ir, and to C of the species", "atoms_like_it_with_itself": 1, "bond_lengths_ang": {"Ir": "2.72 to 2.76", "species C": [2.11]}, "height_over_the_clean_face's_outermost_heavy_atom_ang": -1.2, "binding_energy_eV": {"r²SCAN": 60.35, "RPBE": 60.37, "PBEsol": 60.37}, "shifts": [{"from": "the substrate's own line", "eV": {"r²SCAN": -0.46, "RPBE": -0.44, "PBEsol": -0.44}, "initial-state_part_in_r²SCAN_eV": -0.57, "final-state_part_in_r²SCAN_eV": 0.11}], "in_r²SCAN": {"bader_charge_without_and_with_the_hole_e": [0.08, -0.1], "correction_for_the_hole's_images_already_included_eV": 0.0}}], "agreement_of_the_functionals": {"shifts_whose_sign_they_agree_on": 5, "shifts_whose_sign_they_disagree_on": 0, "their_mean_span": "0.08 eV, or 8% of the shifts' mean size"}, "clean_face's_top_atoms'_binding_energies_in_r²SCAN_eV": ["Ir bonded to O and 9 Ir, 1.2 Å deep: 60.71", "Ir bonded to 9 Ir, 1.3 Å deep: 60.08", "Ir bonded to 12 Ir, 3.4 Å deep: 60.88"], "structure": {"about": "In Å, with z along the outward normal. The atoms with lines are numbered, and the rest of the species and the slab's nearest atoms follow.", "cell_ang": [[10.844, 0.0, 0.0], [-5.422, 9.391, 0.0], [0.0, 0.0, 22.0]], "atoms": ["Zn1 0.00 0.00 0.00", "C2 -2.85 1.64 0.00", "C3 0.00 0.00 1.92", "Ir4 -1.38 -0.74 -2.14", "Ir5 -2.78 1.60 -2.10", "H -2.86 0.61 0.38", "H -3.74 2.16 0.34", "H -1.97 2.16 0.38", "H 0.93 -0.43 2.30", "H -0.10 1.02 2.29", "H -0.84 -0.59 2.29", "O -2.81 -1.55 -0.92", "O -5.49 3.17 -0.96", "O -0.07 3.21 -0.92", "Ir 1.27 -0.74 -2.14", "Ir -0.06 1.56 -2.14", "Ir -0.06 0.03 -4.36", "Ir -0.07 -3.10 -2.22", "Ir -4.19 -0.73 -2.16", "Ir -5.50 1.52 -2.16", "Ir -4.07 4.00 -2.16", "Ir -1.47 3.99 -2.16", "Ir -2.77 0.04 -4.38", "Ir -4.12 2.37 -4.38", "Ir -1.41 -2.31 -4.40", "Ir -1.43 2.37 -4.38", "Ir -2.78 -3.16 -2.15", "O 2.69 -1.56 -0.91"]}, "run_times": ["the ground state of a slab in VASP, in PBEsol and then RPBE and then r²SCAN (77 atoms): 1,810 s on 16 vCPUs (Intel Xeon).", "a core hole of a slab in VASP, in PBEsol and then RPBE and then r²SCAN, 5 runs (77 atoms): 1,808 to 2,535 s each on 16 vCPUs (AMD EPYC, Intel Xeon)."]}